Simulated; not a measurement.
{"formula": "BaLaAlS4", "space_group": "P2_1/m", "property": "phonon spectrum", "method": {"name": "harmonic phonons by finite displacements in r²SCAN+rVV10", "program": "Our DFT code for the forces and phonopy 4.13 for the interpolation, with our own scripts for the force constants and sums", "known_error": "In our tests of r²SCAN, 11 of 136 crystals with a measured structure had an imaginary mode, and in 7 crystals whose lowest mode was at 20i to 73i cm⁻¹, VASP's lay within 9 cm⁻¹ of it."}, "notes": ["The force constants are from frozen waves at 8 distinct wavevectors, on a superlattice that is at least 13 Å across.", "The LO–TO splitting is from Born charges and ε∞ found by perturbation theory in our DFT code with r²SCAN.", "The optical frequencies at Γ are without the shift of the longitudinal modes.", "The zone's boundary is listed only where a wave doubles the cell.", "The dispersion's lines are in the reciprocal axes of the conventional cell, and run from Γ up to the wave that doubles the primitive cell. A point with * is interpolated, which is least sure for the lowest branches, and can make a real mode imaginary. At ζ = 0 the longitudinal modes have their shift for that direction.", "A negative frequency is an imaginary one.", "Wavevectors q are in the reciprocal axes of the conventional cell.", "The remaining notes are on the crystal's structure and ground state.", "The gap in r²SCAN+rVV10 is typically 20 to 30% too narrow, by our tests."], "caution": "Some of these results are doubtful; see the notes after them.", "values": {"has_imaginary_modes": true, "most_imaginary_frequency_cm-1": -53, "most_imaginary_at": "Γ", "highest_frequency_cm-1": 513, "optical_frequencies_at_gamma_cm-1": [-53, 53, 65, 68, 74, 79, 84, 95, 106, 112, 120, 120, 126, 158, 159, 160, 163, 163, 165, 177, 178, 180, 193, 198, 204, 214, 234, 247, 259, 279, 287, 371, 372, 441, 443, 465, 469, 487, 487], "highest_longitudinal_frequency_at_gamma_cm-1": 513, "frequencies_at_zone_boundary_cm-1": {"q = (0, 0, 1/2)": [-51, 41, 48, 49, 56, 62, 72, 79, 81, 90, 98, 101, 106, 116, 123, 124, 157, 158, 161, 163, 169, 171, 183, 183, 185, 193, 195, 203, 217, 235, 259, 261, 282, 286, 371, 373, 442, 442, 468, 483, 490, 495], "q = (1/2, 0, 1/2)": [-49, -18, 40, 44, 56, 64, 79, 85, 86, 94, 98, 102, 107, 108, 108, 128, 154, 157, 160, 167, 167, 171, 179, 184, 185, 193, 197, 201, 222, 226, 261, 268, 278, 296, 370, 372, 442, 444, 468, 469, 491, 507], "q = (1/2, 0, 0)": [-49, -25, 60, 65, 67, 68, 73, 73, 78, 91, 94, 100, 106, 114, 116, 126, 152, 158, 160, 162, 168, 171, 171, 180, 193, 196, 198, 201, 222, 241, 243, 269, 274, 300, 372, 375, 442, 445, 466, 468, 497, 504], "q = (0, 1/2, 0)": [37, 37, 56, 56, 66, 66, 70, 70, 85, 85, 108, 108, 110, 110, 126, 126, 153, 153, 161, 161, 176, 176, 192, 192, 206, 206, 210, 210, 238, 238, 249, 249, 267, 267, 364, 364, 459, 459, 470, 470, 479, 479], "q = (0, 1/2, 1/2)": [41, 41, 59, 59, 70, 70, 80, 80, 92, 92, 100, 100, 110, 110, 122, 122, 157, 157, 159, 159, 175, 175, 198, 198, 207, 207, 212, 212, 236, 236, 248, 248, 261, 261, 364, 364, 454, 454, 476, 476, 481, 481], "q = (1/2, 1/2, 1/2)": [54, 54, 60, 60, 70, 70, 74, 74, 85, 85, 99, 99, 110, 110, 120, 120, 154, 154, 163, 163, 175, 175, 199, 199, 203, 203, 216, 216, 222, 222, 254, 254, 271, 271, 363, 363, 459, 459, 467, 467, 484, 484], "q = (1/2, 1/2, 0)": [54, 54, 58, 58, 68, 68, 74, 74, 82, 82, 107, 107, 108, 108, 122, 122, 152, 152, 164, 164, 178, 178, 199, 199, 202, 202, 217, 217, 220, 220, 252, 252, 270, 270, 365, 365, 458, 458, 467, 467, 485, 485]}, "dispersion_cm-1": {"(ζ, 0, 0)": {"ζ = 0": [-53, 0, 0, 0, 53, 65, 68, 76, 79, 84, 95, 106, 112, 120, 120, 127, 159, 160, 161, 163, 165, 177, 178, 180, 193, 198, 204, 204, 214, 243, 253, 259, 279, 301, 371, 376, 441, 443, 465, 469, 487, 511], "ζ = 1/4*": [-52, -14, 40, 51, 56, 66, 69, 77, 79, 83, 96, 107, 108, 115, 124, 125, 154, 154, 161, 167, 168, 172, 179, 180, 192, 195, 198, 203, 222, 243, 244, 268, 274, 301, 371, 375, 441, 444, 465, 468, 491, 508], "ζ = 1/2": [-49, -25, 60, 65, 67, 68, 73, 73, 78, 91, 94, 100, 106, 114, 116, 126, 152, 158, 160, 162, 168, 171, 171, 180, 193, 196, 198, 201, 222, 241, 243, 269, 274, 300, 372, 375, 442, 445, 466, 468, 497, 504]}, "(0, ζ, 0)": {"ζ = 0": [0, 0, 0, 34, 53, 68, 74, 77, 79, 84, 95, 106, 112, 120, 124, 126, 158, 160, 163, 163, 164, 165, 177, 178, 180, 198, 204, 214, 234, 234, 247, 259, 279, 287, 371, 372, 443, 465, 465, 469, 487, 487], "ζ = 1/8*": [-5, 15, 25, 44, 55, 69, 73, 77, 81, 84, 93, 106, 113, 121, 124, 127, 156, 157, 162, 164, 167, 169, 177, 179, 182, 198, 205, 214, 234, 235, 246, 258, 278, 285, 370, 371, 445, 464, 466, 469, 485, 487], "ζ = 1/4*": [8, 30, 42, 57, 59, 69, 72, 74, 84, 84, 90, 105, 115, 120, 125, 127, 153, 156, 161, 163, 175, 177, 179, 180, 190, 200, 207, 213, 236, 237, 245, 256, 274, 280, 367, 368, 449, 463, 469, 469, 482, 484], "ζ = 1/2": [37, 37, 56, 56, 66, 66, 70, 70, 85, 85, 108, 108, 110, 110, 126, 126, 153, 153, 161, 161, 176, 176, 192, 192, 206, 206, 210, 210, 238, 238, 249, 249, 267, 267, 364, 364, 459, 459, 470, 470, 479, 479]}, "(0, 0, ζ)": {"ζ = 0": [-53, 0, 0, 0, 53, 65, 68, 74, 79, 84, 95, 106, 112, 120, 120, 137, 159, 160, 160, 163, 165, 175, 178, 180, 193, 197, 198, 204, 214, 237, 259, 259, 279, 292, 371, 372, 441, 443, 465, 487, 487, 496], "ζ = 1/4*": [-52, 23, 28, 49, 57, 60, 68, 75, 76, 89, 94, 105, 108, 121, 123, 129, 159, 159, 160, 163, 166, 173, 180, 183, 190, 193, 197, 204, 216, 236, 259, 260, 280, 290, 371, 373, 442, 443, 466, 485, 489, 495], "ζ = 1/2": [-51, 41, 48, 49, 56, 62, 72, 79, 81, 90, 98, 101, 106, 116, 123, 124, 157, 158, 161, 163, 169, 171, 183, 183, 185, 193, 195, 203, 217, 235, 259, 261, 282, 286, 371, 373, 442, 442, 468, 483, 490, 495]}}, "density_of_states": {"bin_width_cm-1": 40, "percent_of_modes": [3, 15, 15, 9, 17, 11, 8, 2, 0, 5, 0, 10, 5], "percent_imaginary": 1.1}, "mean_frequency_cm-1": null, "zero_point_energy_meV_per_atom": null, "vibrational_entropy_J_per_K_mol_atoms": null, "isochoric_heat_capacity_J_per_K_mol_atoms": null}, "structure": {"cell": {"a": 6.647, "b": 6.658, "c": 8.527, "beta": 108.08}, "sites": [["Ba", "2e", 0.2322, 0.25, 0.4328], ["La", "2e", 0.2743, 0.25, 0.9473], ["Al", "2e", 0.7232, 0.25, 0.8118], ["S", "2e", 0.9183, 0.25, 0.6417], ["S", "2e", 0.918, 0.25, 0.0764], ["S", "4f", 0.5046, 0.0058, 0.2352]], "relaxed_in": "r²SCAN+rVV10", "starting_structure": "a calculated one from the Alexandria database"}, "ground_state": {"method": "r²SCAN+rVV10", "program": "our DFT code", "energy_above_hull_meV_per_atom": 1, "magnetic_order": "none"}, "notes_on_the_results": {"notes": ["There are imaginary modes at 4 of the 8 wavevectors that were calculated. The lowest calculated mode is 53i cm⁻¹ at Γ. It has 77% of its kinetic energy on S and 22% on La, and moves the atoms mostly along b. S moves furthest. So the crystal would distort at 0 K, unless zero-point motion prevents it. Heat can make such a structure stable, which harmonic phonons can't show.", "The sums over the modes don't count as values, since they need every mode to be real. With every imaginary mode, which is 1.1% of all, taken as a real one of the same size, the sums over the zone give a mean frequency of 203 cm⁻¹, a zero-point energy of 37.8 meV per atom, and at 298 K an entropy of 32.8 and a heat capacity of 22.5 J/(K·mol of atoms). The lowest gap in the spectrum runs from 137 to 149 cm⁻¹."]}, "run_times": {"this_property": ["Our DFT code, r²SCAN+rVV10 single point, 110 runs: from 7 s (14 atoms, 96 k-points) to 37 s (28 atoms, 48 k-points) on 16 vCPUs, summing to 45 min.", "Our DFT code, r²SCAN DFPT permittivity and Born charges with their ground state (14 atoms, 48 k-points, further k-points of its own for the field's response): 19 s on 16 vCPUs (AMD EPYC).", "phonopy, phonon spectrum and thermal properties from given force constants (14 atoms): 4 s on 4 vCPUs (AMD EPYC).", "phonopy, phonon density of states from given force constants (14 atoms): 4 s on 4 vCPUs (AMD EPYC).", "phonopy, phonon dispersion from given force constants (14 atoms): 2 s on 4 vCPUs (AMD EPYC).", "Together these used 12 vCPU-hours."]}}